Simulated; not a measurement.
{"formula": "YAlO3", "space_group": "R-3c", "property": "dielectric response", "method": {"name": "r²SCAN perturbation theory, at 0 K", "program": "dft", "known_error": "In our tests against measurements, in r²SCAN, electronic permittivities of main-group and closed-shell compounds were typically 4% too high (65 crystals), and static ones over 40 were from 6 to 130% too high, the largest worst (8, mostly measured at room temperature)."}, "notes": ["The indices and the reflectance, at normal incidence, hold well below the gap and above the vibrations, and the polarisability is by Clausius and Mossotti's relation. A single permittivity is a mean over directions, and the single index and the reflectance follow from the mean electronic permittivity. The principal indices are listed lowest first, and the birefringence is their spread.", "Tensors have x along a and y in the plane of a and b, and a Born tensor is that of the atom at its site's listed position, with a row for each direction of the field.", "The listed frequencies are harmonic, at Γ and transverse, with each degenerate set given once. Stability away from Γ wasn't calculated.", "The remaining notes are on the crystal's structure and ground state.", "The gap in r²SCAN is typically 20 to 30% too narrow, by our tests."], "caution": "The crystal's structure or ground state is in some doubt; see the notes after the results.", "structure": {"cell": {"a": 5.261, "c": 12.638}, "sites": [["Y", "6a", 0, 0, 0.25], ["Al", "6b", 0, 0, 0], ["O", "18e", 0.4264, 0, 0.25]], "relaxed_in": "r²SCAN", "starting_structure": "a calculated one from the Open Quantum Materials Database"}, "values": {"static_permittivity": 42.8, "electronic_permittivity": 3.95, "ionic_permittivity": 38.9, "refractive_index": 1.99, "principal_refractive_indices": [1.955, 2.002, 2.002], "birefringence": 0.046, "reflectance_below_the_gap": 0.109, "electronic_polarisability_Å3_per_formula_unit": 5.97, "static_permittivity_tensor": [[18.2, 0, 0], [0, 18.2, 0], [0, 0, 92.1]], "electronic_permittivity_tensor": [[4.01, 0, 0], [0, 4.01, 0], [0, 0, 3.82]], "born_charges_e": [{"site": "Y", "mean": 3.94, "tensor": [[4.04, 0, 0], [0, 4.04, 0], [0, 0, 3.73]]}, {"site": "Al", "mean": 2.94, "tensor": [[3.0, 0.22, 0], [-0.22, 3.0, 0], [0, 0, 2.8]]}, {"site": "O", "mean": -2.29, "tensor": [[-2.38, 0, 0], [0, -2.32, -0.08], [0, -0.1, -2.18]]}], "infrared_active_frequencies_cm-1": [83, 196, 335, 434, 463, 506, 641, 703], "permittivity_that_each_adds": [28.4, 5.9, 0.26, 0.84, 2.95, 0.21, 0.2, 0.14], "other_optical_frequencies_cm-1": [33, 116, 244, 371, 469, 491, 505, 520, 557, 780], "highest_polar_longitudinal_frequency_cm-1": 790}, "measured": ["Measured on YAlO3 (orthorhombic distorted perovskite (Pbnm), Pnma): electronic permittivity 3.7 (single crystal, along c, 300 K, spectroscopic ellipsometry).", "Measured on YAlO3 (orthorhombic distorted perovskite (Pbnm), Pnma): electronic permittivity 3.677 (single crystal, along a, 300 K, spectroscopic ellipsometry).", "Measured on YAlO3 (Pnma): refractive index 1.97 (mean index).", "Measured on YAlO3 (Pnma): refractive index 1.95 (single crystal, at 370 nm, Ce-activated).", "Measured on YAlO3 (orthorhombic, Pnma): refractive index 1.938 (single crystal, at 589 nm, birefringent).", "Measured on YAlO3 (Pnma): size of the birefringence 0.017 (single crystal, at 589 nm).", "Measured on YAlO3 (orthorhombic, Pnma): static permittivity 16 (at 1 MHz).", "Measured on YAlO3 (phase not stated): static permittivity 16 (77 K, at 10 GHz).", "Measured on YAlO3 (Pnma): static permittivity 15.7 (at microwave frequency)."], "ground_state": {"method": "r²SCAN", "program": "dft", "energy_above_hull_meV_per_atom": 26, "magnetic_order": "none"}, "notes_on_the_results": {"notes": ["Of the 38.9 that the ions add to the mean permittivity, 28.4 comes from the vibration at 83 cm⁻¹ (kinetic energy 51% O and 43% Y) and 5.90 from that at 196 cm⁻¹ (65% O and 28% Y). The polar vibrations' mean frequency, weighted by what each adds and taken over inverse squares, is 95 cm⁻¹.", "The lowest optical vibration's kinetic energy is 76% O and 24% Y, and the highest one's 100% O.", "The structure's symmetry forbids piezoelectricity.", "The remaining notes are on the crystal's structure and ground state.", "The crystal lies 26 meV per atom above another structure of this formula, one from the Materials Project in space group Pnma."]}, "run_times": {"this_property": ["r²SCAN DFPT Γ-point phonons, permittivity and Born charges with their ground state (10 atoms, 108 k-points, further k-points of its own for the field's response): 11 s on 16 vCPUs (AMD EPYC)."]}}